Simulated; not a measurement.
{"formula": "Sr2Mg3Si4", "space_group": "C2/m", "property": "electric field gradients and quadrupole couplings", "method": {"name": "r²SCAN", "program": "dft", "known_error": "In our tests on 74 crystals, 83 quadrupole couplings of various elements lay typically 10% from the measured ones, and within 25% four times in five, though small ones can be far off."}, "notes": ["The gradients are for atoms at rest. Vzz is the tensor's principal value of largest size. A coupling is the size of eQVzz/h, for the isotope's tabulated quadrupole moment Q (Stone, IAEA, INDC(NDS)-0833, 2021). A site's number counts its element's sites in the structure's order."], "caution": "Some of these results are doubtful; see the notes after them.", "structure": {"cell": {"a": 12.032, "b": 4.494, "c": 15.184, "beta": 94.77}, "sites": [["Sr", "4i", 0.0548, 0, 0.3651], ["Sr", "4i", 0.1509, 0, 0.0907], ["Mg", "4i", 0.1135, 0, 0.8475], ["Mg", "4i", 0.2219, 0, 0.569], ["Mg", "4i", 0.3318, 0, 0.2953], ["Si", "4i", 0.289, 0, 0.7481], ["Si", "4i", 0.4016, 0, 0.4714], ["Si", "4i", 0.4331, 0, 0.0543], ["Si", "4i", 0.4845, 0, 0.7943]], "relaxed_in": "r²SCAN", "starting_structure": "a guess, made by putting other elements into another crystal's structure, and relaxing or resizing it with learned potentials"}, "values": {"sites": {"Sr1": {"Vzz_1e21_V_per_m2": 2.95, "asymmetry": 0.33, "isotope": "87Sr", "quadrupole_coupling_size_MHz": 21.8, "highest_NQR_line_MHz": 3.6}, "Sr2": {"Vzz_1e21_V_per_m2": 2.26, "asymmetry": 0.96, "isotope": "87Sr", "quadrupole_coupling_size_MHz": 16.7, "highest_NQR_line_MHz": 2.56}, "Mg1": {"Vzz_1e21_V_per_m2": -0.39, "asymmetry": 0.53, "Vzz_axis": "at 21° to its shortest bond (to Si)", "isotope": "25Mg", "quadrupole_coupling_size_MHz": 1.89, "highest_NQR_line_MHz": 0.541}, "Mg2": {"Vzz_1e21_V_per_m2": -0.43, "asymmetry": 0.81, "Vzz_axis": "along a", "isotope": "25Mg", "quadrupole_coupling_size_MHz": 2.08, "highest_NQR_line_MHz": 0.569}, "Mg3": {"Vzz_1e21_V_per_m2": -0.4, "asymmetry": 0.36, "Vzz_axis": "at 61° to its shortest bond (to Si)", "isotope": "25Mg", "quadrupole_coupling_size_MHz": 1.93, "highest_NQR_line_MHz": 0.565}, "Si1": {"Vzz_1e21_V_per_m2": 2.65, "asymmetry": 0.05}, "Si2": {"Vzz_1e21_V_per_m2": 3.58, "asymmetry": 0.05}, "Si3": {"Vzz_1e21_V_per_m2": 1.78, "asymmetry": 0.64}, "Si4": {"Vzz_1e21_V_per_m2": 2.46, "asymmetry": 0.29}}}, "ground_state": {"method": "r²SCAN", "program": "dft", "energy_above_hull_meV_per_atom": 2, "magnetic_order": "none"}, "notes_on_the_results": {"notes": ["At Sr1, Sr2, Si1, Si2, Si3 and Si4, a coarser mesh of k-points may change the gradient by up to a quarter, or by 0.04 × 10²¹ V/m² where it is small.", "Where the asymmetry is near 1, Vzz's sign and axis say little."]}, "run_times": {"this_property": ["r²SCAN single point with electric field gradients, 2 runs (18 atoms): 15 s (240 k-points) and 25 s (480 k-points) on 16 vCPUs (AMD EPYC)."]}}